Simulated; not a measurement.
{"formula": "Ti3CoPd2", "space_group": "P4/mmm", "property": "relaxed structure and formation energy", "method": {"name": "r²SCAN", "program": "dft", "known_error": "On magnetic metals in our tests, it missed measured formation enthalpies by 0.08 eV per atom and volumes by 2% on average. Its competing phases and elements may have used any of our builds. Put on one zero, their energies agreed within 0.13 meV per atom in nine of ten, but about one magnetic run in fifty ended in another state."}, "notes": ["A learned potential took the relaxation's first steps, and DFT finished it. No distortion of lower symmetry was looked for, except any that an order of spins or orbitals brings, so the crystal may be unstable against one.", "The hull is built from a list of measured and predicted phases of these elements, in the same method. Most of those were relaxed by a learned potential and then loosely by DFT, which in a few left the potential's cell as it was.", "In our tests the cohesive energies of 22 transition metals missed by 0.4 eV per atom on average, and a compound carries its elements' errors in proportion.", "The states at the Fermi level are averaged over about 0.1 eV.", "A label such as Ti1 counts that element's sites, in the structure's order.", "The formation energy is relative to ω-Ti (lower in r²SCAN than its usual form), ferromagnetic fcc Co (lower in r²SCAN than its usual form) and fcc Pd (ferromagnetic in r²SCAN, unlike the real metal; the moments lower that metal by about 10 meV per Pd atom).", "Our list of phases has no other structure of this formula, so none was compared.", "r²SCAN puts the magnetic metals Cr, Fe and Co too low in energy beside many of their compounds, so one that has been made can seem unstable, most of all where that element is among its competing phases. In our tests, the formation energies of CoSb, Co₂P, Zr₂Co, HfCo₂, FeGe, FeSi and Cr₃Si lay about 0.1 to 0.2 eV per atom above measured ones, but those of Pt's alloys with Cr or Fe (CrPt₃, FePt, FePt₃ and Fe₃Pt) lay about as far below.", "r²SCAN can give a metal moments that are too large, or that the real one lacks, and can choose the wrong order."], "caution": "Some of these results are doubtful; see the notes after them.", "structure": {"cell": {"a": 2.949, "c": 10.263}, "sites": [["Ti", "1a", 0, 0, 0], ["Ti", "2g", 0, 0, 0.3533], ["Co", "1d", 0.5, 0.5, 0.5], ["Pd", "2h", 0.5, 0.5, 0.1857]], "relaxed_in": "r²SCAN", "before_relaxation": {"source": "a calculated one from the Alexandria database", "space_group": "P4/mmm", "cell": {"a": 2.864, "c": 10.829}, "sites": [["Ti", "1a", 0, 0, 0], ["Ti", "2g", 0, 0, 0.3548], ["Co", "1d", 0.5, 0.5, 0.5], ["Pd", "2h", 0.5, 0.5, 0.1775]]}}, "values": {"formation_energy_eV_per_atom": -0.476, "energy_above_hull_meV_per_atom": 29, "cohesive_energy_eV_per_atom": 4.97, "band_gap_eV": 0.0, "states_at_fermi_level_per_eV_per_atom": 0.84, "unenhanced_sommerfeld_coefficient_mJ_per_K2_per_mol_of_atoms": 1.97, "density_g_per_cm3": 7.73, "volume_Å3_per_atom": 14.88, "magnetic_order": "ferromagnetic", "kind_of_order_is_decided_in_this_method": false, "net_moment_μB_per_formula_unit": 1.97, "dimensions_of_bonding": 3, "is_polar": false, "nearest_neighbours_Å": {"Ti–Co": 2.57, "Ti–Pd": 2.7}, "neighbours": {"Ti1": "8 Pd at 2.83 Å and 4 Ti at 2.95 Å [cuboctahedron]", "Ti2": "4 Co at 2.57 Å, 4 Pd at 2.70 Å and 5 Ti (4 at 2.95 and 1 at 3.01 Å)", "Co": "8 Ti at 2.57 Å and 4 Co at 2.95 Å", "Pd": "8 Ti (4 at 2.70 and 4 at 2.83 Å) and 4 Pd at 2.95 Å"}, "shortest_distances_of_other_pairs_Å": {"Co–Pd": 3.23}, "lowest_mixture_of_other_formulas": [{"formula": "Ti2Pd3", "space_group": "Cmcm", "share_of_atoms": 0.417, "formation_energy_eV_per_atom": -0.616, "structure_is_from": "the Materials Project"}, {"formula": "TiCo", "space_group": "Pm-3m", "share_of_atoms": 0.333, "formation_energy_eV_per_atom": -0.408, "structure_is_from": "the Materials Project"}, {"formula": "Ti2Pd", "space_group": "I4/mmm", "share_of_atoms": 0.25, "formation_energy_eV_per_atom": -0.453, "structure_is_from": "the Materials Project"}], "energy_above_that_mixture_meV_per_atom": 29}, "notes_on_the_results": {"notes": ["The magnetic order is undecided, since the lowest states are too close to rank with confidence."]}, "run_times": {"relaxation_and_ground_state": ["The learned potential PET-OMat, first guess at the structure, which DFT may not use (6 atoms): 8 s on 4 vCPUs (AMD EPYC).", "r²SCAN single point, 9 runs: from 8 s (6 atoms, 484 k-points, light settings) to 37 s (12 atoms, 242 k-points, spin-polarised, light settings) on 4 vCPUs (AMD EPYC), summing to 2.8 min.", "r²SCAN single point, 7 runs (spin-polarised): from 13 s (24 atoms, 30 k-points) to 65 s (24 atoms, 288 k-points) on 16 vCPUs (AMD EPYC), summing to 4.0 min.", "r²SCAN relaxation, 6 runs (spin-polarised): from 10 s (6 atoms, 486 k-points, 2 steps) to 2.5 min (24 atoms, 120 k-points, 10 steps) on 16 vCPUs (AMD EPYC), summing to 6.6 min.", "r²SCAN single point, 2 runs (spin-polarised, light settings): 21 s (12 atoms, 256 k-points) and 31 s (24 atoms, 128 k-points) on 16 vCPUs (AMD EPYC).", "r²SCAN single point with band energies (6 atoms, 1,152 k-points, bands at 241 k-points, spin-polarised): 15 s on 16 vCPUs (AMD EPYC).", "Together these used 3.3 vCPU-hours."]}}